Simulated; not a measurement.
{"formula": "C3H14FGe2InN2O7", "space_group": "P-1", "property": "band gap", "method": {"name": "HSE06, without phonons or spin–orbit coupling, but for the values that name the coupling", "program": "dft", "known_error": "In our tests on crystals other than halides to which it gave 4 to 6 eV, HSE06 missed 14 measured band gaps by 0.4 eV on average, nearly always too narrow, and 28 edges of absorption by as much, either way."}, "notes": ["HSE06's band edges were sought on its k-mesh, at points where the ground state's bands lie at or near their edges, and where its own levels pointed to a narrower gap. So a place that symmetry doesn't fix is usually taken from those bands, and is only rough.", "Coordinates of k are in the reciprocal axes of the conventional cell."], "caution": "The crystal's structure or ground state is in some doubt; see the notes after the results.", "structure": {"cell": {"a": 7.021, "b": 7.664, "c": 10.453, "alpha": 100.74, "beta": 93.16, "gamma": 91.42}, "sites": [["N", "2i", 0.1051, 0.0231, 0.2635], ["N", "2i", 0.1387, 0.6486, 0.1697], ["H", "2i", 0.0072, 0.4416, 0.6109], ["H", "2i", -0.0152, 0.0935, 0.2553], ["H", "2i", 0.0014, 0.5988, 0.1602], ["H", "2i", 0.0754, 0.1453, 0.6577], ["H", "2i", 0.1193, 0.9497, 0.4494], ["H", "2i", 0.1863, 0.6517, 0.4983], ["H", "2i", 0.2235, 0.4717, 0.37], ["H", "2i", 0.2107, 0.1126, 0.3053], ["H", "2i", 0.2255, 0.5456, 0.1397], ["H", "2i", 0.341, 0.7596, 0.3165], ["H", "2i", 0.3885, 0.3357, 0.5396], ["H", "2i", 0.3658, 1.0562, 0.6053], ["H", "2i", 0.4787, 0.1775, 0.446], ["H", "2i", 0.433, 0.9931, 0.7335], ["In", "2i", 0.1619, 0.8733, 0.0602], ["Ge", "2i", 0.3514, 0.5735, 0.828], ["Ge", "2i", 0.3564, 0.2201, 0.9486], ["C", "2i", 0.0762, 0.8918, 0.3485], ["C", "2i", 0.1456, 0.5933, 0.3967], ["C", "2i", 0.1881, 0.7244, 0.309], ["O", "2i", 0.1496, 0.1098, 0.9782], ["O", "2i", 0.1749, 0.7155, 0.8718], ["O", "2i", 0.2822, 0.3536, 0.8338], ["O", "2i", 0.3673, 0.2127, 0.4977], ["O", "2i", 0.3653, 0.9521, 0.6477], ["O", "2i", 0.4204, 0.3769, 0.0945], ["O", "2i", 0.4607, 0.9081, 0.1125], ["F", "2i", 0.3967, 0.5548, 0.6635]], "relaxed_in": "r²SCAN+rVV10", "starting_structure": "a measured one from the Crystallography Open Database"}, "values": {"band_gap_eV": 5.23, "gap_type": "indirect", "valence_top_at": "near k = (0.39, −0.19, 0.21)", "conduction_bottom_at": "Γ", "least_direct_gap_eV": 5.29, "least_direct_gap_at": "Γ", "band_gap_with_spin_orbit_eV": 5.23}, "ground_state": {"method": "r²SCAN+rVV10", "program": "dft", "energy_above_hull_meV_per_atom": 70, "band_gap_eV": 4.06, "magnetic_order": "none"}, "notes_on_the_results": {"notes": ["Spin–orbit coupling doesn't change the gap in r²SCAN on this structure, and so is taken not to change HSE06's.", "The remaining notes are on the crystal's structure and ground state.", "The crystal's relaxation moved far from the starting structure.", "Its volume ends 6% smaller and its cell's c ends 7% shorter than in the measured structure from which it began. The calculation leaves out thermal and zero-point expansion."]}, "run_times": {"this_property": ["HSE06 single point with band energies (60 atoms, 12 k-points, bands at 7 k-points): 41 s on 16 vCPUs (AMD EPYC).", "r²SCAN single point, 2 runs (60 atoms): 10 s (18 k-points) and 21 s (72 k-points) on 16 vCPUs (AMD EPYC).", "r²SCAN single point with band energies, 2 runs (60 atoms, 18 k-points): 15 s (bands at 22 k-points) and 27 s (bands at 81 k-points) on 16 vCPUs (AMD EPYC).", "r²SCAN+SOC single point with band energies (60 atoms, 18 k-points, with a search for the band edges over many further k-points): 32 s on 16 vCPUs (AMD EPYC).", "Together these used 39 vCPU-minutes.", "Of these, the runs added for a study of the band edges with spin–orbit coupling (methods run: r²SCAN, r²SCAN+SOC) used 28 vCPU-minutes.", "A calculation may also rest on runs that weren't added for it."]}}